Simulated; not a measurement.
{"material": "amorphous Ti₄₅Hf₃₁W₁₅Ta₉ oxide", "nominal_atomic_percent": {"Hf": 9.7, "O": 68.7, "Ta": 2.82, "Ti": 14.08, "W": 4.69}, "how_its_cells_were_made": "The learned potential PET-MAD-S 1.6 cooled 6 melts of about 99 atoms (starting temperature 3500 to 4400 K) at 76 to 96 K/ps, with its pressure corrected to DFT's, to 45% of their starting temperature, and then to 300 K in a few ps. VASP, in r²SCAN+rVV10 without spin, then relaxed each glass's atoms and volume at 0 K. Springs kept the hot anions from pairing. So fast a quench leaves more disorder than a real glass has, and the composition may really crystallise or unmix.", "cells": 6, "density": {"method": "The volume that VASP's r²SCAN+rVV10 gave after the learned potential's quench.", "known_error": "It was 4% from the measured density (root mean square) in 45 oxide glasses and dense films.", "g_per_cm3": 6.33}, "thermal_conductivity": {"method": "Calculated by the harmonic theory of Allen and Feldman, in r²SCAN+rVV10 without spin, by our plane-wave PAW DFT code. That relaxed each cell's atoms again at its volume, to 0.003 eV/Å, and found its force constants by perturbation theory, at 500 eV and Γ. They were interpolated to 4×4×4 wavevectors, with the long-ranged forces of the Born charges. A mode's diffusivity sums its couplings to the others by the heat flux, and we gave that sum's delta function a Gaussian's standard deviation of 1.1 to 1.2 meV, which is four spacings of the lower half of the modes. The modes have Bose–Einstein statistics, and the structure is frozen at every temperature. Anharmonicity, the long free paths of sound waves, any electrons' heat and a film's interfaces are left out.", "known_error": "It usually reads low, and it failed its check on films. For about 55 bulk oxide glasses at room temperature, it gave a median 0.8 of the measured value, and 0.65 to 1.1 for eight in ten. About a quarter of those were measured as diffusivities, which we multiplied by our own heat capacities. For 19 oxide and nitride films the median was 0.8 too, but that range was 0.5 to 1.6, and it predicted the changes between one laboratory's films no better than assuming none. In–Zn and In–Ga–Zn oxides read 0.45 to 0.75, and no oxide of Hf or Zr could be checked. Other temperatures are nearly unchecked, and the cold values can be much lower still, as Si₃N₄'s was at 100 K.", "numerical_tests": "In tests on three to fourteen oxide cells each, other k-points, a higher cutoff or HSE06 moved the value at 300 K by under 2%. Twice the atoms moved Al₂O₃'s by 2%, and SiO₂'s by −1 ± 8%. VASP's force constants, with our own sum, agreed within 3% in two cells.", "cautions": ["Some of these results are doubtful; see the notes after them."], "at_300_k_w_per_m_k": 0.798, "its_standard_error_over_the_cells": 0.03, "by_cell_at_300_k_w_per_m_k": {"1": 0.833, "2": 0.75, "3": 0.68, "4": 0.833, "5": 0.892, "6": 0.801}, "thermal_diffusivity_at_300_k_mm2_per_s": 0.334, "by_temperature_w_per_m_k": {"100 K": 0.383, "150 K": 0.536, "200 K": 0.65, "250 K": 0.735, "300 K": 0.798, "400 K": 0.881, "500 K": 0.929, "600 K": 0.959}, "notes_on_the_results": {"cautions": ["In cells 3, 4 and 5, some interpolated modes away from Γ are imaginary, and are left out."]}}, "minimum_thermal_conductivity": {"method": "Cahill and Pohl's formula, for comparison, with the speeds of sound from Voigt's averages of VASP's r²SCAN+rVV10 elastic constants. For those a learned potential proposed how the ions follow a strain.", "known_error": "For about 75 oxides and nitrides, the value at 300 K was a median 1.0 times the measured one, and 0.7 to 1.6 for eight in ten. Such cells' Young's moduli average about a fifth under the measured ones, so the speeds are probably a tenth low.", "longitudinal_and_transverse_speeds_km_per_s": [4.65, 2.53], "at_300_k_w_per_m_k": 0.91, "at_high_temperature_w_per_m_k": 1.0}, "thermodynamics": {"method": "Our harmonic sums over the same r²SCAN+rVV10 modes of our DFT code, at constant volume.", "known_error": "They weren't checked against measurements. They leave out anharmonicity, expansion, the glass transition and the configurational entropy.", "heat_capacity_j_per_g_k": {"100 K": 0.154, "150 K": 0.233, "200 K": 0.295, "250 K": 0.341, "300 K": 0.376, "400 K": 0.422, "500 K": 0.449, "600 K": 0.466}, "vibrational_entropy_at_300_k_j_per_k_and_mole_of_atoms": 19.4, "zero_point_energy_mev_per_atom": 72.4}, "vibrations": {"method": "Our sums over the same harmonic r²SCAN+rVV10 modes and Allen–Feldman diffusivities of our DFT code, with the cells pooled. A participation ratio is 1 where all atoms share a mode's energy equally.", "known_error": "They weren't checked against measurements. In four cells of various glasses, VASP's wavenumbers agreed within about 5 cm⁻¹ (root mean square). So small a cell describes the lowest band poorly, and overstates a localised mode's participation ratio.", "columns": ["per cent of the modes", "their mean diffusivity in mm²/s", "per cent of the conductivity at 300 K", "their mean participation ratio at Γ", "per cent of the infrared intensity at Γ, by the Born charges of every cell"], "by_wavenumber_per_cm": {"0 to 100": [9.4, 0.526, 19.8, 0.22, 0.8], "100 to 200": [16.8, 0.354, 23.0, 0.35, 4.5], "200 to 300": [16.5, 0.325, 19.3, 0.42, 13.2], "300 to 400": [15.2, 0.296, 14.7, 0.39, 15.6], "400 to 500": [12.8, 0.251, 9.1, 0.32, 15.5], "500 to 600": [9.2, 0.235, 5.1, 0.24, 16.8], "600 to 700": [7.1, 0.294, 4.0, 0.24, 16.3], "700 to 800": [4.9, 0.346, 2.6, 0.24, 9.4], "800 to 900": [4.5, 0.344, 1.8, 0.2, 5.1], "900 to 1000": [3.1, 0.193, 0.6, 0.11, 2.3], "1000 to 1100": [0.6, 0.025, 0.0, 0.03, 0.3]}}, "dielectric_response": {"method": "Perturbation theory in r²SCAN+rVV10 by our DFT code, on a shifted 2×2×2 mesh, with the ions' part from the harmonic modes at Γ. One soft mode can dominate that part in a cell, so these are medians over every cell.", "known_error": "These weren't themselves checked against measurements. In 356 oxide cells both constants were a median 2% above those of a method in VASP, whose static constant erred by about 25% against measured oxides. That one was 1.6 to 1.8 times too high for five of nine films with much La or Zr, and only 0.4 to 0.6 of the four highest measured constants, those of Nb₂O₅, SrTa₂O₆, LaLuO₃ and a bismuth borate.", "electronic_dielectric_constant": 4.8, "static_dielectric_constant": 24.7, "mean_born_charges_e": {"Hf": 5.44, "O": -2.51, "Ta": 6.04, "Ti": 5.09, "W": 6.4}}, "run_times": ["r²SCAN+rVV10 relaxation, perturbation theory with a field and Allen–Feldman sums in our DFT code, 6 runs (96 to 102 atoms): 561 to 810 s each on 16 vCPUs (AMD EPYC)."]}